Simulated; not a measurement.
{"formula": "Cu3Cr2O8", "space_group": "P-1", "property": "relaxed structure and formation energy", "method": {"name": "r²SCAN+U (U = 3 eV on Cu and 1 eV on Cr)", "program": "dft", "known_error": "On oxides, oxysalts and halides of mono- and divalent Cu in our tests, each left out of the fit of its elements' energies, it missed measured formation enthalpies by 0.02 eV per atom on average. Its competing phases and elements may have used one too. Put on one zero, their energies agreed within 0.13 meV per atom in nine of ten, but about one magnetic run in fifty ended in another state."}, "notes": ["The hull is built from a list of measured and predicted phases of these elements, in the same method. Most of those were relaxed by a learned potential and then loosely by DFT, which in a few left the potential's cell as it was.", "The energies of the metals with a U, and of O₂, F₂ and Cl₂, each have a shift that is fitted to measured formation enthalpies.", "A label such as Cu1 counts that element's sites, in the structure's order.", "The formation energy is relative to Cu's fitted energy, Cr's fitted energy and O₂'s fitted energy.", "In our tests on ten oxides and oxychlorides of divalent Cu, the gap in r²SCAN with a U missed measured ones by 0.4 eV on average, and was from 1.0 too narrow to 0.4 too wide.", "r²SCAN+U can choose the wrong magnetic order, or give one to a crystal that really has none."], "caution": "Some of these results are doubtful; see the notes after them.", "values": {"formation_energy_eV_per_atom": -1.301, "energy_above_hull_meV_per_atom": 57, "band_gap_eV": 0.09, "gap_is_direct": false, "least_direct_gap_eV": 0.22, "density_g_per_cm3": 4.58, "volume_Å3_per_atom": 11.8, "magnetic_order": "ferrimagnetic", "kind_of_order_is_decided_in_this_method": true, "net_moment_μB_per_formula_unit": 1.0, "dimensions_of_bonding": 3, "is_polar": false, "nearest_neighbours_Å": {"Cr–O": 1.63, "Cu–O": 1.91}, "neighbours": {"Cu1": "4 O (2 at 1.94 and 2 at 1.98 Å) [CuO₄ square]", "Cu2": "5 O at 1.91 to 2.16 Å", "Cr": "4 O at 1.63 to 1.73 Å [CrO₄ tetrahedron, angles 105 to 113°]", "O1": "1 Cr at 1.63 Å and 1 Cu at 2.01 Å (Cr–O–Cu 122°)", "O2, O3 and O4": "1 Cr at 1.70 to 1.73 Å and 2 Cu at 1.91 to 2.16 Å"}, "shortest_distances_of_other_pairs_Å": {"Cu–Cu": 2.98, "Cu–Cr": 3.14, "Cr–Cr": 3.74}, "lowest_mixture_of_other_formulas": [{"formula": "CuCrO4", "space_group": "C2/c", "share_of_atoms": 0.462, "formation_energy_eV_per_atom": -1.362, "structure_is_from": "our own calculations"}, {"formula": "CuO", "space_group": "C2/c", "share_of_atoms": 0.308, "formation_energy_eV_per_atom": -0.813, "structure_is_from": "the Materials Project"}, {"formula": "CrO2", "space_group": "P4_2/mnm", "share_of_atoms": 0.231, "formation_energy_eV_per_atom": -2.077, "structure_is_from": "the Materials Project"}], "energy_above_that_mixture_meV_per_atom": 57}, "structure": {"cell": {"a": 5.109, "b": 5.332, "c": 6.427, "alpha": 71.22, "beta": 89.05, "gamma": 68.64}, "sites": [["Cu", "1a", 0, 0, 0], ["Cu", "2i", 0.2892, 0.2226, 0.3116], ["Cr", "2i", 0.3606, 0.3607, 0.7801], ["O", "2i", 0.1273, 0.6861, 0.6712], ["O", "2i", 0.2371, 0.2059, 0.0199], ["O", "2i", 0.3124, 0.6404, 0.1738], ["O", "2i", 0.3746, 0.1559, 0.6182]], "relaxed_in": "r²SCAN+U (U = 3 eV on Cu and 1 eV on Cr)", "before_relaxation": {"source": "a calculated one from the Open Quantum Materials Database", "space_group": "P-1", "cell": {"a": 5.023, "b": 5.306, "c": 6.418, "alpha": 69.73, "beta": 86.55, "gamma": 68.99}, "sites": [["Cu", "1a", 0, 0, 0], ["Cu", "2i", 0.2766, 0.211, 0.3247], ["Cr", "2i", 0.3655, 0.3568, 0.7776], ["O", "2i", 0.1365, 0.6906, 0.6536], ["O", "2i", 0.229, 0.2123, 0.0283], ["O", "2i", 0.2986, 0.6445, 0.1872], ["O", "2i", 0.3621, 0.1334, 0.6313]]}}, "notes_on_the_results": {"notes": ["DFT reaches this structure both by itself and after a learned potential has taken the relaxation's first steps. No distortion of lower symmetry was looked for, except any that an order of spins or orbitals brings, so the crystal may be unstable against one.", "Another structure of this formula, one built by analogy with a form of Cu₃V₂O₈, in space group P2_1/c, lies 3 meV per atom below the crystal, which counts as a tie, and its volume is about 4% smaller.", "Occupations of the d shells' natural orbitals, out of 1 for each spin, with U = 1 eV on Cr and 3 eV on Cu: Cu1, majority 1.00, 0.99 × 2, 0.98 × 2 and minority 0.99 × 3, 0.98, 0.44; Cu2, majority 0.99 × 4, 0.98 and minority 0.99 × 3, 0.98, 0.37; Cr, majority 0.89, 0.45, 0.44, 0.41, 0.37 and minority 0.39, 0.38, 0.36, 0.35, 0.26.", "The electrons with a U may settle in several states, and this is the lowest that a search found in this cell.", "The band gap is indirect, from a point near k = (0.04, 0.43, −0.25) to the zone-boundary point k = (0.5, 0.5, 0.5). Both edges of the gap belong to the minority spin. The least direct gap within one spin lies at the zone-boundary point k = (0.5, 0.5, 0.5). Here k is in the reciprocal axes of the conventional cell."]}, "run_times": {"relaxation_and_ground_state": ["The learned potential PET-OMat, first guess at the structure, which DFT may not use (13 atoms): 12 s on 4 vCPUs (AMD EPYC).", "r²SCAN+U single point (13 atoms, 75 k-points, spin-polarised): 8.6 min on 4 vCPUs (AMD EPYC).", "r²SCAN+U single point, 5 runs (13 atoms, spin-polarised, light settings): from 29 s to 3.3 min (both of those: 192 k-points) on 16 vCPUs (AMD EPYC), summing to 6.2 min.", "r²SCAN+U search for the lowest filling of the orbitals, 4 runs (13 atoms, 18 k-points, spin-polarised, light settings): 14 to 89 s each on 4 vCPUs (AMD EPYC), summing to 3.2 min.", "r²SCAN+U single point, 8 runs (13 atoms): from 10 s (48 k-points, spin-polarised, light settings) to 31 s (75 k-points, spin-polarised) on 4 vCPUs (AMD EPYC), summing to 2.7 min.", "r²SCAN+U single point, 100 runs: from 6 s (13 atoms, 192 k-points, light settings) to 37 s (13 atoms, 160 k-points, spin-polarised, light settings) on 16 vCPUs (AMD EPYC), summing to 31 min.", "r²SCAN+U relaxation, with its SCF unconverged (13 atoms, 280 k-points, spin-polarised, 4 steps): 5.8 min on 16 vCPUs (AMD EPYC).", "r²SCAN+U relaxation (13 atoms, 280 k-points, spin-polarised, 18 steps): 32 min on 32 vCPUs (AMD EPYC).", "r²SCAN+U relaxation, 7 runs: from 16 s (13 atoms, 75 k-points, spin-polarised, 6 steps) to 2.4 min (26 atoms, 140 k-points, spin-polarised, 8 steps) on 16 vCPUs (AMD EPYC), summing to 4.7 min.", "r²SCAN+U single point with band energies, 3 runs (13 atoms, 576 k-points, spin-polarised): from 33 s (bands at 45 k-points) to 59 s (bands at 372 k-points) on 16 vCPUs (AMD EPYC), summing to 2.2 min.", "Together these used 31 vCPU-hours."]}}